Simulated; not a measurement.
{"formula": "CaV4S8", "space_group": "Cm", "property": "band gap", "method": {"name": "HSE06, without phonons or spin–orbit coupling", "program": "dft", "known_error": "In our tests on 44 magnetic insulators of 3d metals, HSE06 missed the measured gap, mostly an edge of absorption, by 0.7 eV on average, and was usually too wide."}, "notes": ["The least direct gap is taken within one spin.", "HSE06's band edges were sought on its k-mesh, at points where the ground state's bands lie at or near their edges, and where its own levels pointed to a narrower gap. So a place that symmetry doesn't fix is usually taken from those bands, and is only rough.", "HSE06 can open a false gap in a magnetic chalcogenide, pnictide or intermetallic compound of V, Cr, Fe, Co or Ni that is really a metal, or make a real gap far too wide: in one of our tests three times the measured one.", "Coordinates of k are in the reciprocal axes of the conventional cell.", "The remaining notes are on the crystal's structure and ground state.", "r²SCAN can choose the wrong magnetic order, or give one to a crystal that really has none."], "caution": "The crystal's structure or ground state is in some doubt; see the notes after the results.", "structure": {"cell": {"a": 11.685, "b": 6.883, "c": 7.68, "beta": 119.91}, "sites": [["Ca", "2a", 0, 0, 0], ["V", "2a", 0.0012, 0, 0.5185], ["V", "2a", 0.4945, 0, 0.499], ["V", "4b", 0.2207, 0.274, 0.4898], ["S", "2a", 0.2186, 0, 0.7045], ["S", "2a", 0.2533, 0, 0.3138], ["S", "2a", 0.7206, 0, 0.7233], ["S", "2a", 0.7407, 0, 0.2847], ["S", "4b", 0.462, 0.2485, 0.6945], ["S", "4b", 0.4889, 0.252, 0.2846]], "relaxed_in": "r²SCAN", "starting_structure": "a calculated one from the Alexandria database"}, "values": {"band_gap_eV": 0.89, "gap_type": "indirect", "valence_top_at": "zone-boundary point k = (0, 0, 0.5)", "conduction_bottom_at": "near k = (0, 0.34, 0.5)", "least_direct_gap_eV": 1.05, "least_direct_gap_at": "near k = (0, 0.14, 0.21)"}, "ground_state": {"method": "r²SCAN", "program": "dft", "energy_above_hull_meV_per_atom": 28, "band_gap_eV": 0.07, "magnetic_order": "ferromagnetic", "kind_of_order_is_decided_in_this_method": false}, "notes_on_the_results": {"notes": ["Both edges belong to the majority spin.", "The remaining notes are on the crystal's structure and ground state.", "The crystal's relaxation began in space group R-3m with 13 atoms in the primitive cell, and didn't keep that symmetry.", "The magnetic order is undecided, since an order that lay near or below parallel spins in rougher runs has no final run on this structure.", "The gap depends on the magnetic order: on the k-points of the final runs in r²SCAN, an order with opposed spins at +12.5 meV per V has a gap of about 0.4 eV, where the given order has none.", "Calculated moments can open a gap as narrow as this crystal's in one that is really a metal, as r²SCAN's do in TaSe₂, though a real gap may also be wider."]}, "run_times": {"this_property": ["HSE06 single point with band energies, 2 runs (13 atoms, 3×3×3 k-mesh, bands at 9 k-points, spin-polarised): 50 s to 1.9 min each on 16 vCPUs (AMD EPYC).", "PBEsol+U single point, 4 runs (13 atoms, 16 k-points, spin-polarised): 14 to 17 s each on 4 vCPUs (AMD EPYC), summing to 59 s.", "PBEsol+U search for the lowest filling of the orbitals (13 atoms, 16 k-points, spin-polarised, light settings): 2.5 min on 4 vCPUs (AMD EPYC).", "PBEsol+U single point, 5 runs (13 atoms, 16 k-points, spin-polarised): 20 s to 1.8 min each on 4 vCPUs (AMD EPYC), summing to 5.0 min.", "Together these used 77 vCPU-minutes."]}}